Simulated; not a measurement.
{"formula": "AcOI", "space_group": "P4/nmm", "property": "effective masses", "method": {"name": "r²SCAN+rVV10 without spin–orbit coupling or phonons, as the bare bands' conductivity masses, averaged over each edge's carriers at 300 K", "program": "The DFT code and BoltzTraP2 26.3.1", "known_error": "In our tests against HSE06 with spin–orbit coupling, r²SCAN's mean masses were 8% off for the electrons of 12 semiconductors and 13% off for the holes of nine, which were mostly too light."}, "notes": ["A carrier's mass is the harmonic mean over directions.", "The distance to the next band is the least at one k-point, among the states within 0.1 eV of the edge.", "Spin–orbit coupling on its heavy atoms can change the masses markedly.", "The remaining notes are on the crystal's structure and ground state.", "The gap in r²SCAN+rVV10 is typically 20 to 30% too narrow, by our tests.", "With spin–orbit coupling a gap in r²SCAN+rVV10 is usually too narrow, so it needn't be nearer the real one than the gap without."], "structure": {"origin_choice": 2, "cell": {"a": 4.304, "c": 9.017}, "sites": [["Ac", "2c", 0.25, 0.25, 0.1374], ["O", "2a", 0.75, 0.25, 0], ["I", "2c", 0.25, 0.25, 0.6569]], "relaxed_in": "r²SCAN+rVV10", "starting_structure": "a calculated one from the Alexandria database"}, "values": {"electron_mass_mₑ": 0.55, "electron_masses_by_direction_mₑ": {"in the ab plane": 0.43, "along c": 1.3}, "electron_density_of_states_mass_mₑ": 0.62, "effective_density_of_conduction_states_at_300_K_per_cm3": 1.2e+19, "conduction_bottom_at": "Γ", "distance_to_the_next_conduction_band_eV": 0.05, "hole_mass_mₑ": 1.5, "hole_masses_by_direction_mₑ": {"in the ab plane": 1.6, "along c": 1.4}, "hole_density_of_states_mass_mₑ": 2.9, "effective_density_of_valence_states_at_300_K_per_cm3": 1.3e+20, "valence_top_at": "Γ", "distance_to_the_next_valence_band_eV": 0.0}, "ground_state": {"method": "r²SCAN+rVV10", "program": "dft", "energy_above_hull_meV_per_atom": 0, "magnetic_order": "none"}, "notes_on_the_results": {"notes": ["Two bands meet at the valence top, to within 5 meV."]}, "run_times": {"this_property": ["r²SCAN+rVV10 single point with band energies, 3 runs (6 atoms, 64 k-points): from 8 s (bands at 40 k-points) to 49 s (bands at 136 k-points) on 4 vCPUs, summing to 85 s.", "r²SCAN+rVV10 single point with band energies, 3 runs (6 atoms, 64 k-points): from 9 s (bands at 247 k-points) to 19 s (bands at 320 k-points) on 16 vCPUs, summing to 40 s.", "BoltzTraP2, band interpolation and Boltzmann transport (6 atoms, 6 bands, 491 irreducible k-points): 20 s on 4 vCPUs (AMD EPYC).", "Together these used 18 vCPU-minutes."]}}